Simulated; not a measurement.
{"molecule": "YCl3(NHMe2)", "what": "The cross section and rate for the ionisation of trichloro(dimethylamine)yttrium by electrons, with its polarisability, in the gas", "formula": "C2H7Cl3NY", "ligands": {"NHMe2": "dimethylamine"}, "about": "Each species is calculated as one molecule in vacuum, in its lowest form found. Molecules are chosen to fill series, and some have never been made.", "series": ["The ions of MCl3(NHMe2), in the gas", "The ions of YCl3L (L neutral), in the gas"], "method": {"structure": "The lowest form found of the neutral, a singlet, from starts that the learned potential OrbMol-v2 proposed. It was relaxed in ωB97X-D3(BJ), in PySCF.", "cross_section": "The binary-encounter-Bethe (BEB) model of Kim and Rudd (Phys. Rev. A 50, 3954), a formula with no fitted constant, on the binding and kinetic energies of Hartree–Fock orbitals from PySCF 2.15.1. Those are in def2-TZVP. The level with the largest share (95%) of the orbital that ωB97X-D3(BJ)'s ion lacks is moved to ωB97M-V's vertical ionisation energy, as is any that lies above that, and the others keep Hartree–Fock's energies, which are often too deep. The rates depend strongly on those levels, so they're rougher than the peak. It's the total over all the ions that a collision gives, but leaves out excitation followed by autoionisation. Orbitals of like energies are listed together. Atoms beyond Ne have that basis uncontracted, and SBKJC core potentials, after Huo and Kim (Chem. Phys. Lett. 319, 576). Ionisation from those cores is left out.", "on_G₀W₀'s_levels": "The same sum, on ωB97X-D3(BJ)'s orbitals in that basis, with their binding energies from PySCF's G₀W₀ (density-fitted, by analytic continuation), and with no level moved. Each estimates a band of the photoelectron spectrum, without spin–orbit coupling, though beyond about 20 eV a real band often breaks up into satellites. Levels that DFT puts deeper than 40 eV only keep DFT's energies, and are marked so. A level's make-up is Löwdin's, in the free atoms' orbitals.", "dipole_and_polarisability": "ωB97M-V without its VV10 term, in PySCF, with all electrons in x2c-TZVPPall and diffuse functions. The polarisability is the electronic part alone, from the dipole in small static fields."}, "checks_against_measurements": ["On 1 measured peak cross section of a transition metal's compound, BEB on Hartree–Fock's levels is off by 0.30 Å² (2.0%), but that is too few to judge. BEB on G₀W₀'s levels is off by 9.7%.", "The rates, and the cross sections away from the peak, aren't checked.", "On 23 measured first photoelectron bands of transition metals' compounds (mostly closed shells), G₀W₀ is off by a mean of 0.25 eV (2.6%) and at most 0.7 eV, which passes the limit of 5% that was set beforehand. Their deeper levels aren't checked.", "On 16 measured polarisabilities (of hydrides, halides, three metallocenes and OsO4), ωB97M-V is off by a mean of 0.31 Å³ (3.6%), which passes the limit of 6% that was set beforehand, as do its trends. It had no case like this one, so this counts as unchecked."], "vertical_ionisation_energy_eV": {"ωB97M-V": 10.9, "PBE0-D3(BJ)": 10.27, "r²SCAN-D4": 9.96, "B2GP-PLYP-D3(BJ)": 10.66, "CCSD(T)": 11.0}, "Hartree–Fock_orbitals_[binding_eV,kinetic_eV,electrons]": [[11.7, 22.7, 2, "moved to the ionisation energy"], [12.1, 22.3, 10], [12.7, 24.2, 4], [13.2, 23.1, 2], [13.2, 40.8, 2], [15.6, 32.8, 4], [16.3, 27.6, 2], [17.9, 35.0, 2], [18.6, 28.7, 2], [20.0, 32.2, 2], [25.1, 37.8, 2], [27.4, 37.0, 2], [27.9, 16.8, 4], [28.3, 14.7, 2], [34.6, 46.8, 2], [36.6, 35.3, 6], [61.6, 24.3, 2], [307.5, 435.9, 4], [425.6, 601.9, 2]], "BEB_cross_section_Å²": {"12 eV": 0.143, "15 eV": 2.67, "20 eV": 7.39, "30 eV": 13.9, "50 eV": 19.3, "70 eV": 20.4, "100 eV": 19.8, "200 eV": 15.6, "500 eV": 9.08, "1000 eV": 5.48}, "its_peak": {"eV": 74, "Å²": 20.5}, "BEB_rate_coefficient_for_Maxwellian_electrons_m³_per_s": {"kT = 2 eV": {"value": 3.4e-16, "with_the_methods'_highest_and_lowest_ionisation_energies": [3.4e-16, 4.1e-16]}, "kT = 3 eV": {"value": 3.4e-15, "with_the_methods'_highest_and_lowest_ionisation_energies": [3.4e-15, 3.8e-15]}, "kT = 5 eV": {"value": 2.5e-14, "with_the_methods'_highest_and_lowest_ionisation_energies": [2.5e-14, 2.7e-14]}, "kT = 10 eV": {"value": 1.4e-13, "with_the_methods'_highest_and_lowest_ionisation_energies": [1.4e-13, 1.4e-13]}}, "on_G₀W₀'s_levels": {"G₀W₀_levels_[binding_eV,kinetic_eV,electrons,make-up]": [[11.2, 23.2, 6, "97% Cl 3p"], [11.4, 22.3, 6, "92% Cl 3p"], [11.9, 24.2, 4, "84% Cl 3p"], [12.1, 41.4, 2, "54% N 2p, 20% H 1s"], [12.3, 23.4, 2, "88% Cl 3p"], [14.8, 33.1, 4, "48% C 2p, 36% H 1s"], [15.5, 28.2, 2, "60% C 2p, 36% H 1s"], [16.8, 36.2, 2, "45% C 2p, 31% N 2p"], [17.3, 28.6, 2, "48% C 2p, 23% N 2p"], [18.5, 33.1, 2, "36% N 2p, 33% C 2p"], [22.6, 38.7, 2, "36% H 1s, 28% C 2s"], [23.5, 16.8, 4, "90% Cl 3s"], [23.7, 14.8, 2, "86% Cl 3s"], [24.4, 37.8, 2, "46% C 2s, 29% H 1s"], [30.1, 48.2, 2, "45% N 2s"], [33.0, 35.3, 6, "95% Y 4p"], [54.5, 24.5, 2, "98% Y 4s", "DFT's"], [281.4, 435.5, 4, "99% C 1s", "DFT's"], [394.4, 601.4, 2, "100% N 1s", "DFT's"]], "BEB_cross_section_Å²": {"12 eV": 0.518, "15 eV": 3.76, "20 eV": 9.11, "30 eV": 16.3, "50 eV": 22.1, "70 eV": 23.1, "100 eV": 22.2, "200 eV": 17.3, "500 eV": 9.95, "1000 eV": 5.99}, "its_peak": {"eV": 70, "Å²": 23.1}, "BEB_rate_coefficient_for_Maxwellian_electrons_m³_per_s": {"kT = 2 eV": 5e-16, "kT = 3 eV": 4.6e-15, "kT = 5 eV": 3.2e-14, "kT = 10 eV": 1.6e-13}, "agreement": "Its first level, at 11.05 eV, is 1% above ωB97M-V's vertical ionisation energy without its spin–orbit shift. Its peak is 13% above that on Hartree–Fock's levels, and its rate at kT = 3 eV is 35% above theirs."}, "in_ωB97M-V": {"dipole_moment_D": 5.52, "mean_polarisability_Å³": 16.9}, "atoms_in_ωB97X-D3(BJ)_Å": "Y 0.000 0.000 0.000; Cl 1.627 -1.613 0.912; Cl -2.342 -0.703 -0.291; Cl 0.496 2.411 0.102; C 0.370 -1.650 -2.724; N 0.637 -0.263 -2.286; C 2.055 0.120 -2.451; H 0.682 -1.809 -3.770; H 0.931 -2.340 -2.078; H -0.703 -1.864 -2.623; H 0.064 0.369 -2.840; H 2.187 1.168 -2.147; H 2.673 -0.517 -1.801; H 2.388 -0.006 -3.495", "run_times": ["ωB97X-D3(BJ) relaxations of a neutral species, with its vibrations, and its single points in four functionals and with spin–orbit coupling, and its ions at that structure, its Hartree–Fock orbitals and its dipole in small fields, in PySCF (14 atoms): 683 s on 8 vCPUs (AMD EPYC).", "ωB97X-D3(BJ) single points of a neutral and its cation, with the neutral's Hartree–Fock orbitals and G0W0 levels, in PySCF (14 atoms): 210 s on 8 vCPUs (AMD EPYC)."]}